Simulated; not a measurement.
{"formula": "LiMnSb", "space_group": "P4/nmm", "property": "effective masses", "method": {"name": "r²SCAN without spin–orbit coupling or phonons, as the bare bands' conductivity masses, averaged over each edge's carriers at 300 K", "program": "The DFT code and BoltzTraP2 26.3.1", "known_error": "We have no test on magnets, whose masses depend strongly on the functional."}, "notes": ["A carrier's mass is the harmonic mean over directions.", "The distance to the next band is the least at one k-point, among the states within 0.1 eV of the edge.", "Spin–orbit coupling on its heavy atoms can change the masses markedly.", "Spin–orbit coupling splits a degenerate valence top, and can make the holes' density-of-states mass lighter.", "The moments are held in their order, which a real crystal may have lost at 300 K. Another order, even of nearly the same energy, can halve or double a heavy mass.", "The remaining notes are on the crystal's structure and ground state.", "r²SCAN can choose the wrong magnetic order, or give one to a crystal that really has none."], "caution": "The crystal's structure or ground state is in some doubt; see the notes after the results.", "structure": {"origin_choice": 2, "cell": {"a": 4.522, "c": 6.615}, "sites": [["Li", "2a", 0.75, 0.25, 0], ["Mn", "2b", 0.75, 0.25, 0.5], ["Sb", "2c", 0.25, 0.25, 0.2597]], "relaxed_in": "r²SCAN", "starting_structure": "a calculated one from the Materials Project"}, "values": {"electron_mass_mₑ": 0.73, "electron_masses_by_direction_mₑ": {"in the ab plane": 0.81, "along c": 0.6}, "electron_density_of_states_mass_mₑ": 1.2, "effective_density_of_conduction_states_at_300_K_per_cm3": 3.2e+19, "distance_to_the_next_conduction_band_of_its_spin_eV": 0.0, "hole_mass_mₑ": 0.77, "hole_masses_by_direction_mₑ": {"in the ab plane": 0.56, "along c": 3.2}, "hole_density_of_states_mass_mₑ": 1.7, "effective_density_of_valence_states_at_300_K_per_cm3": 5.8e+19, "distance_to_the_next_valence_band_of_its_spin_eV": 0.0}, "ground_state": {"method": "r²SCAN", "program": "dft", "energy_above_hull_meV_per_atom": 20, "magnetic_order": "antiferromagnetic"}, "notes_on_the_results": {"notes": ["Two bands of one spin meet at the conduction bottom, to within 5 meV.", "Two bands of one spin meet at the valence top, to within 5 meV.", "The magnetic cell is twice as large as the crystal's primitive cell. That folds the bands, so the next band can be the same one, brought from another wavevector.", "The remaining notes are on the crystal's structure and ground state.", "The crystal lies 20 meV per atom above another structure of this formula, one from our own calculations in space group P4/nmm too but with its atoms arranged differently.", "Without a U, the gap in r²SCAN of a compound with moments on an open d shell can be several times too narrow."]}, "run_times": {"this_property": ["r²SCAN single point with band energies, 6 runs (12 atoms, 128 k-points, spin-polarised): from 10 s (bands at 30 k-points) to 32 s (bands at 320 k-points) on 16 vCPUs (AMD EPYC), summing to 2.1 min.", "r²SCAN single point with band energies (12 atoms, 128 k-points, bands at 1 k-point, spin-polarised): 14 s on 4 vCPUs (AMD EPYC).", "BoltzTraP2, band interpolation and Boltzmann transport (12 atoms, 14 bands, 630 irreducible k-points): 24 s on 4 vCPUs (AMD EPYC).", "Together these used 36 vCPU-minutes."]}}